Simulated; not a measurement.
{"formula": "NaGe3P3", "space_group": "Pmc2_1", "property": "relaxed structure and ground state", "method": {"name": "BEEF-vdW", "program": "VASP 6.6.1", "in_general": "The crystal is relaxed with density functional theory in VASP, a plane-wave PAW code, using BEEF-vdW, a nonlocal van der Waals functional that was trained on molecules, solids and surfaces, with spin. DFT starts from a learned potential's guess (PET-MAD or PET-OMat) where that lies near the starting structure, and from the starting structure too where the guess goes far. A few collinear magnetic orders are tried wherever a moment survives, and the relaxation keeps the starting symmetry unless such an order lowers it. All this is at 0 K, for perfectly ordered crystals, without zero-point energy, spin–orbit coupling or a Hubbard U. VASP gives the energies, forces and stresses, and our own optimiser moves the atoms and the cell, with the stress corrected for the finite cutoff."}, "values": {"volume_Å3_per_atom": 23.49, "density_g_per_cm3": 3.37, "formation_energy_eV_per_atom": -0.2, "band_gap_eV": 1.21, "least_direct_gap_eV": 1.53, "magnetic_order": "none"}, "structure": {"cell": {"a": 3.675, "b": 8.469, "c": 10.564}, "sites": [["Na", "2a", 0, 0.1357, 0], ["Ge", "2a", 0, 0.2003, 0.2857], ["Ge", "2a", 0, 0.5028, 0.8517], ["Ge", "2b", 0.5, 0.3159, 0.5866], ["P", "2a", 0, 0.2704, 0.7225], ["P", "2b", 0.5, 0.1253, 0.4248], ["P", "2b", 0.5, 0.4335, 0.9888]], "relaxed_in": "BEEF-vdW", "starting_structure": "a measured one from the Crystallography Open Database", "before_relaxation": {"space_group": "Pmc2_1", "cell": {"a": 3.628, "b": 8.407, "c": 10.332}, "sites": [["Na", "2a", 0, 0.13, 0], ["Ge", "2a", 0, 0.2058, 0.277], ["Ge", "2a", 0, 0.4969, 0.8549], ["Ge", "2b", 0.5, 0.3148, 0.588], ["P", "2a", 0, 0.2654, 0.7242], ["P", "2b", 0.5, 0.1288, 0.423], ["P", "2b", 0.5, 0.4323, 0.9948]]}}, "measured": ["Measured at 93 K: a = 3.628 Å, b = 8.407 Å and c = 10.332 Å (Feng et al., Dalton Transactions, 2011; COD 7017702). The relaxed volume is 4.3% larger. In the measured cell, the relaxed fractional coordinates put every atom within 0.11 Å of its measured place. One Ge atom's nearest Na in the measured crystal lies at 2.93 Å, and in the relaxed one those two lie 3.07 Å apart. Either the calculation or the measurement may be at fault, since published coordinates are often much less sure than the cell."], "notes_on_the_results": {"notes": ["Relaxed NaGe₃P₃: space group Pmc2_1, 14 atoms in the primitive cell, 23.49 Å³ per atom, 3.37 g/cm³", "Neighbours: Na has 5 P (2 at 2.98, 2 at 3.12 and 1 at 3.15 Å) and 1 Ge at 3.07 Å. Ge1 has 2 P at 2.44 Å, 1 Ge at 2.61 Å and 1 Na at 3.07 Å. Ge2 has 3 P (1 at 2.40 and 2 at 2.41 Å) and 1 Ge at 2.61 Å [GeP₃, with angles of 98 and 99°]. Ge3 has 4 P (1 at 2.35 and 3 at 2.36 Å) [GeP₄ tetrahedron, angles 102 to 114°]. P1 has 3 Ge (2 at 2.36 and 1 at 2.40 Å) and 1 Na at 3.15 Å. P2 and P3 have 3 Ge at 2.35 to 2.44 Å and 2 Na at 2.98 to 3.12 Å. The shortest Na–Na distance is 3.68 Å.", "Formation energy: −0.200 eV per atom, from bcc Na (space group Im-3m), Ge (space group Fd-3m) and black P (space group Cmce; measured enthalpies usually start from red P or else from white P, which lies higher).", "Magnetism: no moments survive from a start with parallel spins.", "Band gap (BEEF-vdW): 1.21 eV, indirect, from a point near k = (0, 0, 0.44) to the zone-boundary point k = (0.5, 0, 0). The least direct gap is 1.53 eV, at a point near k = (0, 0, 0.39). Here k is in the reciprocal axes of the conventional cell."]}, "run_times": {"this_calculation": ["VASP, BEEF-vdW single point, 2 runs (14 atoms): 47 s (16 k-points, spin-polarised, light settings) and 79 s (72 k-points) on 16 vCPUs (AMD EPYC).", "The learned potential PET-OMat, finite-difference Hessian to precondition DFT's relaxation (14 atoms): 9 s on 4 vCPUs (AMD EPYC).", "VASP, BEEF-vdW relaxation (14 atoms, 16 k-points, 3 steps): 96 s on 16 vCPUs (AMD EPYC).", "VASP, BEEF-vdW single point with band energies (14 atoms, 36 k-points, bands at 112 k-points): 3.9 min on 16 vCPUs (AMD EPYC).", "Together these used 2.0 vCPU-hours."]}}